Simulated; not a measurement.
{"formula": "C10H9FN2O4", "space_group": "P-1", "property": "effective masses", "method": {"name": "r²SCAN+rVV10 without spin–orbit coupling or phonons, as the bare bands' conductivity masses, averaged over each edge's carriers at 300 K", "program": "The DFT code and BoltzTraP2 26.3.1"}, "notes": ["A carrier's mass is the harmonic mean over directions.", "The distance to the next band is the least at one k-point, among the states within 0.1 eV of the edge.", "A density-of-states mass gives the effective density of states at 300 K, and can lie under the conductivity mass where a band isn't parabolic.", "Values are capped at 50 mₑ. A heavier mass is only rough, and the interpolation's noise can make it far too light.", "Coordinates of k are in the reciprocal axes of the conventional cell.", "The remaining notes are on the crystal's structure and ground state.", "In a crystal of molecules, the gap in r²SCAN+rVV10 was typically 35 to 45% narrower than by G₀W₀ in our tests."], "caution": "Some of these results are doubtful; see the notes after them.", "values": {"electron_mass_mₑ": 8.1, "electron_masses_by_direction_mₑ": {"at 3° from [10−1]": 3.1, "at 12° from b": 25, "at 27° from [1−11]": "over 50"}, "electron_density_of_states_mass_mₑ": 12, "effective_density_of_conduction_states_at_300_K_per_cm3": 1.1e+21, "conduction_bottom_at": "zone-boundary point k = (0.5, 0, 0.5)", "distance_to_the_next_conduction_band_eV": 0.0, "hole_mass_mₑ": 6.1, "hole_masses_by_direction_mₑ": {"at 17° from a": 3.5, "at 17° from [01−1]": 8.6, "at 16° from [1−1−1]": 11}, "hole_density_of_states_mass_mₑ": 5.4, "effective_density_of_valence_states_at_300_K_per_cm3": 3.2e+20, "valence_top_at": "zone-boundary point k = (0.5, 0, 0.5)", "distance_to_the_next_valence_band_eV": 0.01}, "structure": {"cell": {"a": 6.577, "b": 7.153, "c": 10.717, "alpha": 72.59, "beta": 75.41, "gamma": 74.69}, "sites": [["C", "2i", 0.0033, 0.2428, 0.4372], ["C", "2i", 0.0028, 0.2735, 0.6554], ["C", "2i", 0.033, 0.7662, 0.7834], ["C", "2i", 0.093, 0.2196, 0.0797], ["C", "2i", 0.1144, 0.2329, 0.5361], ["C", "2i", 0.2213, 0.6799, 0.316], ["C", "2i", 0.2229, 0.7167, 0.5325], ["C", "2i", 0.3272, 0.1647, 0.273], ["C", "2i", 0.3306, 0.6812, 0.4112], ["C", "2i", 0.4179, 0.1011, 0.1444], ["H", "2i", 0.0106, 0.8046, 0.9765], ["H", "2i", 0.1317, 0.8794, 0.7429], ["H", "2i", 0.1405, 0.6195, 0.7917], ["H", "2i", 0.1522, 0.3567, 0.0252], ["H", "2i", 0.287, 0.1932, 0.521], ["H", "2i", 0.3166, 0.716, 0.6021], ["H", "2i", 0.4559, 0.0318, 0.8354], ["H", "2i", 0.4932, 0.2219, 0.0739], ["H", "2i", 0.5041, 0.6507, 0.3879], ["O", "2i", 0.2498, 0.5953, 0.1208], ["O", "2i", 0.2696, 0.0545, 0.0898], ["O", "2i", 0.4537, 0.1735, 0.3365], ["O", "2i", 0.462, 0.3767, 0.8294], ["N", "2i", 0.1065, 0.2101, 0.312], ["N", "2i", 0.3434, 0.6306, 0.1943], ["F", "2i", 0.119, 0.2614, 0.7445]], "relaxed_in": "r²SCAN+rVV10", "starting_structure": "a measured one from the Crystallography Open Database"}, "ground_state": {"method": "r²SCAN+rVV10", "program": "dft", "energy_above_hull_meV_per_atom": 400, "magnetic_order": "none"}, "notes_on_the_results": {"notes": ["Electrons, whose edge lies at the zone-boundary point k = (0.5, 0, 0.5): 3.13 mₑ at 3° from [10−1], 25.0 at 12° from b and 100 at 27° from [1−11], with a harmonic mean of 8.12. Their density-of-states mass, with all bands and valleys, is 12.2 mₑ. At the edge's own wavevector, the next band lies 0.11 eV higher. Among the states within 0.1 eV of the edge, that vertical distance falls to zero.", "HSE06 puts the conduction bottom near k = (0.25, 0.33, 0.25), so the electrons' masses may differ from these.", "HSE06 puts the valence top near k = (0.25, 0.33, 0.25), so the holes' masses may differ from these.", "The remaining notes are on the crystal's structure and ground state.", "Its volume ends 5% smaller than in the measured structure from which it began. The calculation leaves out thermal and zero-point expansion."], "on_the_method": {"known_error": "We have no test on crystals of molecules or on bands as narrow as its electrons' and holes', whose masses depend strongly on the functional, and whose real carriers often hop as small polarons."}}, "run_times": {"this_property": ["r²SCAN+rVV10 single point with band energies, 6 runs (52 atoms, 24 k-points): from 9 s (bands at 20 k-points) to 34 s (bands at 320 k-points) on 16 vCPUs, summing to 1.9 min.", "BoltzTraP2, band interpolation and Boltzmann transport (52 atoms, 6 bands, 350 irreducible k-points): 7 s on 4 vCPUs (AMD EPYC).", "Together these used 30 vCPU-minutes."]}}